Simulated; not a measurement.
{"formula": "Sc2Ru3Ir", "space_group": "P6_3/mmc", "property": "Mössbauer parameters", "of": {"nucleus": "99Ru"}, "method": {"name": "r²SCAN", "program": "dft", "known_error": "In our tests its isomer shifts missed 11 measured ones by 0.06 mm/s on average, of a range of 1.9."}, "notes": ["The parameters are for atoms at rest. Velocities are for the γ ray of 89.4 keV. The coupling is eQVzz, for the excited level's tabulated quadrupole moment Q of +231 mb (Stone, IAEA, INDC(NDS)-0833, 2021).", "The isomer shift is against Ru metal, from the density at the nucleus by a straight line that is fitted to the measured shifts of 11 sites. Four of those are complex ions, which we calculated in salts of our own choice. We haven't compared this nucleus's calculated couplings with measured ones.", "Spin–orbit coupling is left out, which can move the gradients at and beside Ir. In our tests it moved some heavy elements' by next to nothing, and Bi's in Bi₂Se₃ by over half."], "values": {"sites": {"Ru": {"isomer_shift_mm_per_s": 0.19, "quadrupole_coupling_mm_per_s": 0.16, "Vzz_1e21_V_per_m2": 2.0, "asymmetry": 0.13, "Vzz_axis": "at right angles to c"}}}, "structure": {"cell": {"a": 5.077, "c": 8.711}, "sites": [["Sc", "4f", "1/3", "2/3", 0.0709], ["Ru", "6h", 0.828, 0.656, 0.25], ["Ir", "2a", 0, 0, 0]], "relaxed_in": "r²SCAN", "starting_structure": "a guess, made by putting other elements into a known structure and scaling its cell"}, "ground_state": {"method": "r²SCAN", "program": "dft", "energy_above_hull_meV_per_atom": 51, "magnetic_order": "none"}, "notes_on_the_results": {"notes": ["By Löwdin's projections, Ru's d orbitals hold 7.32 electrons, and dxy + dx²−y² − (dxz + dyz)/2 − dz² is +0.26, with z along the axis of Vzz. These counts move charge from anions to cations, so they compare only between sites with like neighbours, and to about 0.03 electron. A positive imbalance makes Vzz more positive, but uneven p orbitals, which aren't counted, often outweigh it."]}, "run_times": {"this_property": ["r²SCAN single point with electric field gradients (12 atoms, 1,352 k-points): 9 s on 16 vCPUs (Intel Xeon).", "r²SCAN single point with electric field gradients (12 atoms, 600 k-points): 12 s on 4 vCPUs (AMD EPYC).", "r²SCAN single point (12 atoms, 600 k-points): 21 s on 4 vCPUs (AMD EPYC).", "Together these used 4.6 vCPU-minutes."]}}